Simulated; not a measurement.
{"molecule": "ScH2", "what": "How scandium dihydride ionises, takes up an electron and breaks into ions, in the gas", "formula": "H2Sc", "about": "Each species is calculated as one molecule in vacuum, in its lowest form found. Molecules are chosen to fill series, and some have never been made.", "series": ["The ions of MH2, in the gas", "The ions of ScX2, in the gas", "The ions of ScHₙ, in the gas", "Ions by the loss of H from MH2, in the gas", "Ions by the loss of X from ScX2, in the gas", "Ions by the loss of H from ScHₙ, in the gas"], "method": {"program": "PySCF 2.15.1, with density fitting. Our own code converges most of its orbitals, by direct minimisation, moves the atoms, and does some of its sums in a faster order.", "structures": "Relaxed in ωB97X-D3(BJ) and def2-TZVP (def2-SVP on C and H past 12 atoms), with core potentials beyond Kr, and with diffuse s and p functions for an anion. Differences of its forces gave the harmonic vibrations. Hirshfeld's charges and spins rest on spherical, spin-restricted Hartree–Fock atoms in their ground configurations, with fractional fillings.", "search": "A neutral's shapes, conformers and spins were searched with the learned potential OrbMol-v2, and then with DFT. Each ion was relaxed in its likely spins, first in def2-SVP, from the neutral's structure, from forms that the potential proposed and, with up to 8 atoms, from stretched and bent ones. It's the lowest form that any start reached, even if its bonds changed. Other isomers weren't searched for, and may lie lower.", "energies": "Differences of single points on those structures, with all electrons and scalar relativity (X2C), in x2c-TZVPPall with diffuse s, p and d functions (on H, x2c-TZVPall with a diffuse s). Each electronic state is the lowest found in ωB97X-D3(BJ), and the other methods start from it. Open shells are unrestricted, and so is a singlet where that was found to lower it. The main method is ωB97M-V, whose VV10 term is added after convergence, and B2GP-PLYP is a double hybrid. Each species has the spin that is lowest in ωB97M-V, unless all three other functionals put another lower. PBE0, and r²SCAN more so, tend to spread a hole or an extra electron too widely, which makes such ions too stable. An anion counts only if it holds its electron, in ωB97M-V and at its own structure, since the energy of one that doesn't depends on the basis.", "CCSD(T)": "On BHandHLYP's determinant of the same state, in x2c-QZVPPall with diffuse s to f functions (on H, x2c-TZVPPall with diffuse s and p). The empty orbitals are cut to the natural ones with fillings over about 10⁻⁴, and MP2 adds the rest. The valence is correlated, with the outer core of groups 1 to 12 and the filled d shell of groups 13 and 14. It isn't extrapolated to a complete basis.", "shared_terms": "Every method's value includes the same spin–orbit shift, from two-component X2C with Boettger's screening, in a split-valence basis, with 30% exact and 70% non-collinear Slater exchange, whose spin part is scaled where a transition metal's spin would otherwise change. In tests that scaling itself lowered a state by up to 0.14 eV (2% of an ionisation energy), and which states had it isn't recorded. The shift can also miss much of a degenerate level's lowering, which matters most in small radicals of heavy metals. Adiabatic values and thresholds are for 0 K, with the same unscaled zero-point energies. Vertical ones have none. An affinity is positive where the anion lies below the neutral.", "neutrals_whose_search_was_refined_in_PBE0-D3(BJ)_in_dft": ["ScH2"]}, "checks_against_measurements": ["On 24 measured vertical ionisation energies of transition metals' compounds (d⁰ and d¹⁰ halides and oxides, metallocenes and two carbonyls), ωB97M-V is off by a mean of 0.22 eV (2.3%), which passes the limit of 5% that was set beforehand, as do its trends. It had no case like this one, so this counts as unchecked.", "On 23 measured adiabatic ionisation energies of transition metals' compounds (small oxides, carbonyls, Cp compounds and three monofluorides), ωB97M-V is off by a mean of 0.22 eV (2.9%), which passes the limit of 5% that was set beforehand, as do its trends. It had no case like this one, so this counts as unchecked.", "On 36 measured adiabatic electron affinities of transition metals' compounds (mostly oxides and carbonyls, with only two halides), ωB97M-V is off by a mean of 0.20 eV (9.8%), which passes the limit of 12% that was set beforehand, as do its trends. It had no case like this one, so this counts as unchecked.", "On 14 measured vertical detachment energies (two thirds of them of metal halides' closed-shell anions), ωB97M-V is off by a mean of 0.13 eV (2.7%), but that is too few to judge. It gave no value for 1 more. Its mean signed error is -2.0%, and its largest is 0.22 eV. Its differences between related molecules are 17% off, and 5 of the 5 that are clearly not zero have the right sign. The other methods' mean errors are PBE0-D3(BJ) 11.1% on 14, r²SCAN-D4 15.0% on 14, B2GP-PLYP-D3(BJ) 5.4% on 14, CCSD(T) 1.2% on 14.", "On 16 measured thresholds of dissociative ionisation (of halomethanes, three hydrides and three carbonyls), ωB97M-V is off by a mean of 0.25 eV (2.1%), which passes the limit of 3% that was set beforehand, as do its trends. It had no case like this one, so this counts as unchecked.", "Vertical affinities and the other thresholds have no check of their own."], "check_of_the_search": "120 of these molecules, of up to 25 atoms, were drawn at random and calculated again from other starts, with twice the search. Of 63 main-group ones, 59 kept their ionisation energies and adiabatic affinity within 0.05 eV (about 0.5% of an ionisation energy), and in 1 a value changed by over 0.2 eV or only one search found the ion. Of 57 with a transition metal, 54 kept their ionisation energies and adiabatic affinity within 0.05 eV (about 0.5% of an ionisation energy), and in none a value changed by over 0.2 eV or only one search found the ion.", "check_in_a_second_code": "Psi4 1.11 repeated ωB97M-V's single points for 56 small molecules drawn at random, from its own first guess and with no search for the electronic state. Of 99 adiabatic ionisation energies and affinities, 88 agree within 0.02 eV (about 0.2% of an ionisation energy, or 1% of an affinity), and 9 differ by over 0.1 eV. In 8 of those Psi4's total energies are the higher, as they would be if it stopped in a higher state. The median difference is 0.3 meV. ", "doubts": ["Some of these results are doubtful; see the notes after them."], "ionisation": {"vertical_ionisation_energy": {"eV": {"ωB97M-V": 6.85, "PBE0-D3(BJ)": 6.88, "r²SCAN-D4": 6.85, "B2GP-PLYP-D3(BJ)": 6.88, "CCSD(T)": 6.83}, "agreement": "They agree on its sign, and span 0.05 eV (1% of ωB97M-V's).", "of_which_eV": {"spin–orbit": 0.0}}, "adiabatic_ionisation_energy": {"eV": {"ωB97M-V": 6.69, "PBE0-D3(BJ)": 6.74, "r²SCAN-D4": 6.72, "B2GP-PLYP-D3(BJ)": 6.74, "CCSD(T)": 6.7}, "agreement": "They agree on its sign, and span 0.05 eV (1% of ωB97M-V's).", "of_which_eV": {"zero-point": 0.04, "spin–orbit": 0.0}}, "the_ion's_relaxation_from_the_neutral's_structure_in_ωB97M-V_eV": -0.2, "the_orbital_that_is_emptied_in_ωB97M-V": {"percent_on": {"Sc 4s": 41, "Sc 3d": 40, "beyond the free atoms' filled and partly filled shells": 19}, "rms_radius_Å": 1.6, "without_that_electron_it_is_a": "singlet"}}, "attachment": {"vertical_electron_affinity": {"eV": {"ωB97M-V": 0.6, "PBE0-D3(BJ)": 0.71, "r²SCAN-D4": 0.77, "B2GP-PLYP-D3(BJ)": 0.58, "CCSD(T)": 0.8}, "agreement": "They agree on its sign, and span 0.22 eV (37% of ωB97M-V's).", "of_which_eV": {"spin–orbit": 0.0}}, "adiabatic_electron_affinity": {"eV": {"ωB97M-V": 0.65, "PBE0-D3(BJ)": 0.77, "r²SCAN-D4": 0.83, "B2GP-PLYP-D3(BJ)": 0.64, "CCSD(T)": 0.84}, "agreement": "They agree on its sign, and span 0.20 eV (31% of ωB97M-V's).", "of_which_eV": {"zero-point": 0.03, "spin–orbit": 0.0}}, "anion's_vertical_detachment_energy": {"eV": {"ωB97M-V": 0.7, "PBE0-D3(BJ)": 0.81, "r²SCAN-D4": 0.86, "B2GP-PLYP-D3(BJ)": 0.72, "CCSD(T)": 0.92}, "agreement": "They agree on its sign, and span 0.22 eV (31% of ωB97M-V's).", "of_which_eV": {"spin–orbit": 0.0}}, "the_ion's_relaxation_from_the_neutral's_structure_in_ωB97M-V_eV": -0.01, "the_extra_electron's_orbital_in_the_relaxed_anion_in_ωB97M-V": {"percent_on": {"Sc 4s": 41, "Sc 3d": 14, "H 1s": 10, "beyond the free atoms' filled and partly filled shells": 35}, "rms_radius_Å": 2.6, "note": "One of the two states is a broken-symmetry singlet, which can make this orbital too local.", "without_that_electron_it_is_a": "doublet"}}, "breaking": {"a_threshold_is": "The least energy that an electron has to bring, for two parts at rest in their lowest forms. An ion can appear later than that, since no barrier or rate of breaking is calculated, and attachment happens only at the molecule's resonances, which aren't calculated either. A negative threshold means that the step gives out energy. To break a bond into neutrals or an ion pair, an electron usually has to excite the molecule first, which can take several eV more than the energy given. Only the breaks that are listed were calculated, and another, such as one within a ligand or the loss of H2 or HX, may need less.", "breaks": [{"parts": [{"species": "ScH", "name": "scandium monohydride", "spins": {"ScH": "singlet", "ScH⁺": "doublet", "ScH⁻": "doublet"}, "in_ωB97M-V_eV": {"adiabatic ionisation energy": 6.22, "adiabatic electron affinity": 0.63}}, {"species": "H", "name": "hydrogen atom", "spins": {"H": "doublet", "H⁺": "singlet", "H⁻": "singlet"}, "in_ωB97M-V_eV": {"adiabatic ionisation energy": 13.45, "adiabatic electron affinity": 0.76}}], "thresholds": [{"bond dissociation energy at 0 K": "ScH2 → ScH + H", "eV": {"ωB97M-V": 2.74, "PBE0-D3(BJ)": 2.73, "r²SCAN-D4": 2.78, "B2GP-PLYP-D3(BJ)": 2.72, "CCSD(T)": 2.68}, "agreement": "They agree on its sign, and span 0.10 eV (4% of ωB97M-V's).", "of_which_eV": {"zero-point": -0.12, "spin–orbit": 0.0}}, {"dissociative ionisation": "e⁻ + ScH2 → ScH⁺ + H + 2 e⁻", "eV": {"ωB97M-V": 8.96, "PBE0-D3(BJ)": 8.95, "r²SCAN-D4": 9.12, "B2GP-PLYP-D3(BJ)": 8.98, "CCSD(T)": 9.14}, "agreement": "They agree on its sign, and span 0.19 eV (2% of ωB97M-V's).", "of_which_eV": {"zero-point": -0.11, "spin–orbit": 0.0}, "dissociation_energy_of_ScH2⁺_into_these_in_ωB97M-V_eV": 2.27}, {"dissociative ionisation": "e⁻ + ScH2 → ScH + H⁺ + 2 e⁻", "eV": {"ωB97M-V": 16.19, "PBE0-D3(BJ)": 16.36, "r²SCAN-D4": 16.39, "B2GP-PLYP-D3(BJ)": 16.3, "CCSD(T)": 16.28}, "agreement": "They agree on its sign, and span 0.20 eV (1% of ωB97M-V's).", "of_which_eV": {"zero-point": -0.12, "spin–orbit": 0.0}, "dissociation_energy_of_ScH2⁺_into_these_in_ωB97M-V_eV": 9.5}, {"dissociative attachment": "e⁻ + ScH2 → ScH⁻ + H", "eV": {"ωB97M-V": 2.11, "PBE0-D3(BJ)": 1.99, "r²SCAN-D4": 2.07, "B2GP-PLYP-D3(BJ)": 2.07, "CCSD(T)": 1.99}, "agreement": "They agree on its sign, and span 0.12 eV (6% of ωB97M-V's).", "of_which_eV": {"zero-point": -0.14, "spin–orbit": 0.0}, "dissociation_energy_of_ScH2⁻_into_these_in_ωB97M-V_eV": 2.76}, {"dissociative attachment": "e⁻ + ScH2 → ScH + H⁻", "eV": {"ωB97M-V": 1.98, "PBE0-D3(BJ)": 2.14, "r²SCAN-D4": 2.1, "B2GP-PLYP-D3(BJ)": 2.21, "CCSD(T)": 1.96}, "agreement": "They agree on its sign, and span 0.25 eV (13% of ωB97M-V's).", "of_which_eV": {"zero-point": -0.12, "spin–orbit": 0.0}, "dissociation_energy_of_ScH2⁻_into_these_in_ωB97M-V_eV": 2.62}, {"ion pair": "e⁻ + ScH2 → ScH⁺ + H⁻ + e⁻", "eV": {"ωB97M-V": 8.19, "PBE0-D3(BJ)": 8.37, "r²SCAN-D4": 8.45, "B2GP-PLYP-D3(BJ)": 8.47, "CCSD(T)": 8.42}, "agreement": "They agree on its sign, and span 0.28 eV (3% of ωB97M-V's).", "of_which_eV": {"zero-point": -0.11, "spin–orbit": 0.0}}]}], "notes": ["In ωB97M-V the lowest dissociative ionisation here is e⁻ + ScH2 → ScH⁺ + H + 2 e⁻, at 8.96 eV. It's the lowest in the other methods too.", "In ωB97M-V the lowest dissociative attachment here is e⁻ + ScH2 → ScH + H⁻, at 1.98 eV. Another is lower in PBE0-D3(BJ), r²SCAN-D4 and B2GP-PLYP-D3(BJ)."]}, "structures": [{"species": "ScH2", "spin": "doublet", "⟨S²⟩_in_ωB97M-V": 0.75, "in_ωB97X-D3(BJ)": {"parts": [{"part": "Sc", "count": 1, "Hirshfeld_charge_e": 0.49, "Hirshfeld_spin": 1.0}, {"part": "H", "count": 2, "distances_Å": {"Sc–H": 1.837}, "Hirshfeld_charge_e": -0.25, "Hirshfeld_spin": 0.0}], "angles_degrees": {"H–Sc–H": [125]}, "zero_point_energy_eV": 0.214, "harmonic_wavenumbers_cm⁻¹": "471 1481 1505", "atoms_Å": "Sc 0.000 0.000 0.000; H 1.649 0.807 -0.072; H -1.503 0.594 -0.874"}}, {"species": "ScH2⁺", "spin": "singlet", "spins_relaxed": ["singlet", "triplet"], "electronic_energies_of_other_low_spins_over_this_one_eV": {"triplet": {"ωB97M-V": 0.07, "PBE0-D3(BJ)": -0.02, "r²SCAN-D4": 0.02, "B2GP-PLYP-D3(BJ)": 0.01}}, "starts_relaxed": {"by the learned potential": 22, "by DFT": 13}, "in_ωB97X-D3(BJ)": {"parts": [{"part": "Sc", "count": 1, "Hirshfeld_charge_e": 1.27}, {"part": "H", "count": 2, "distances_Å": {"Sc–H": 1.722}, "Hirshfeld_charge_e": -0.14}], "angles_degrees": {"H–Sc–H": [110]}, "zero_point_energy_eV": 0.255, "harmonic_wavenumbers_cm⁻¹": "524 1767 1818", "atoms_Å": "Sc 0.000 0.000 0.000; H 1.443 0.921 -0.191; H -1.288 0.727 -0.883"}}, {"species": "ScH2⁻", "spin": "singlet", "⟨S²⟩_in_ωB97M-V": 0.46, "spins_relaxed": ["singlet", "triplet"], "electronic_energies_of_other_low_spins_over_this_one_eV": {"triplet": {"ωB97M-V": 0.18, "PBE0-D3(BJ)": 0.14, "r²SCAN-D4": 0.13, "B2GP-PLYP-D3(BJ)": 0.16}}, "starts_relaxed": {"by the learned potential": 36, "by DFT": 14}, "in_ωB97X-D3(BJ)": {"parts": [{"part": "Sc", "count": 1, "Hirshfeld_charge_e": -0.41, "Hirshfeld_spin": 0.03}, {"part": "H", "count": 2, "distances_Å": {"Sc–H": 1.914}, "Hirshfeld_charge_e": -0.3, "Hirshfeld_spin": -0.02}], "angles_degrees": {"H–Sc–H": [116]}, "zero_point_energy_eV": 0.184, "harmonic_wavenumbers_cm⁻¹": "428 1262 1286", "atoms_Å": "Sc 0.000 0.000 0.000; H 1.646 0.969 -0.120; H -1.486 0.736 -0.957"}}], "notes_on_the_results": {"doubts": ["The methods disagree on the spin of ScH2⁺: the triplet is lower in PBE0-D3(BJ), by up to 0.02 eV. The relaxed ScH2⁺ is taken as the singlet in every method.", "In ωB97M-V, ScH2⁻ is a mixture of spins (⟨S²⟩ is 0.46, against 0.00 for a pure singlet), and no energy is corrected for that.", "The methods disagree on the spin of ScH: the triplet is lower in PBE0-D3(BJ) and r²SCAN-D4, by up to 0.02 eV. The relaxed ScH is taken as the singlet in every method.", "In ωB97M-V, ScH is a mixture of spins (⟨S²⟩ is 0.34, against 0.00 for a pure singlet), and no energy is corrected for that.", "In ωB97M-V, ScH2⁻ at the neutral's structure is a mixture of spins (⟨S²⟩ is 0.27, against 0.00 for a pure singlet), and no energy is corrected for that."]}, "run_times": ["ωB97X-D3(BJ) relaxations of a neutral species, with its vibrations, and its single points in four functionals and with spin–orbit coupling, and its ions at that structure, its Hartree–Fock orbitals and its dipole in small fields, in PySCF, 3 runs (1 to 3 atoms): 6 to 116 s each on 4 vCPUs (AMD EPYC).", "CCSD(T) in a quadruple-zeta basis, in PySCF, 9 runs (1 to 3 atoms): 4 to 61 s each on 4 vCPUs (AMD EPYC, Intel Xeon).", "search over the ions' shapes, conformers and spins, with the learned potential OrbMol-v2 (3 atoms): 13 s on 4 vCPUs (AMD EPYC).", "ωB97X-D3(BJ) relaxations of a cation, with its vibrations, and its single points in four functionals and with spin–orbit coupling, in PySCF, 3 runs (1 to 3 atoms): 4 to 129 s each on 4 vCPUs (AMD EPYC).", "ωB97X-D3(BJ) relaxations of an anion, with its vibrations, and its single points in four functionals and with spin–orbit coupling, in PySCF, 3 runs (1 to 3 atoms): 4 to 159 s each on 4 vCPUs (AMD EPYC).", "search over shapes, conformers and spins, with the learned potential OrbMol-v2 (2 atoms): 9 s on 4 vCPUs (AMD EPYC).", "a repeat of two charges' ωB97M-V single points, for the orbital between them, in PySCF, 2 runs (3 atoms): 14 to 17 s each on 4 vCPUs (AMD EPYC)."]}